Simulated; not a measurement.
{"formula": "CaCo5Ge3", "space_group": "Cmcm", "property": "orbital make-up of the electronic states", "method": {"name": "r²SCAN, with Löwdin's projections of the states", "program": "our DFT code", "known_error": "In our tests on 61 crystals, our DFT code and VASP agreed within 0.05 eV on a centre and 1 point on a share nine times in ten, but another choice of orbitals often changes a share by 10 to 60% of itself, and typically moves a centre by 0.1 eV, or by 0.3 for an early metal's d and 0.7 for a metal's p."}, "notes": ["Our DFT code projects the states on free atoms' orbitals, made orthogonal by Löwdin's method, and our own script averages over energy, so counts and shares are approximate.", "A shell's centre is the mean energy of the middle 80% of its filled states, over all its element's atoms, and its marks are the means around their 10% and 90% points. Its count includes its share of the bonds, so a formally empty shell has one too.", "Energies are from the Fermi level, and states are counted down to −12 eV, or −17 for Ge 4s and Ge 4p. A shell may have gaps between its marks, so its centre is a mean and needn't be a level. Weight in a distant band can pull a mark far out, and the centre too.", "Densities of states are of both spins, and are converged to about 5%, except beside narrow peaks and in dips. Those at the Fermi level are averaged over about 0.1 eV, so beside a steep edge they take in its tail.", "The rest of the states lies in shells that aren't named, such as most elements' outer s, or in no orbital, as between the atoms. Most metals' empty p shells aren't projected on, so their neighbours' counts and shares take in part of that weight.", "The empty d shell of Ca is projected on for the shares, and not for the counts.", "The d shell of Ca is wide enough to take in part of the neighbours' states, so its weight at the Fermi level can be too high.", "The remaining notes are on the crystal's structure and ground state.", "r²SCAN puts the magnetic metals Cr, Fe and Co too low in energy beside many of their compounds, so one that has been made can seem unstable, most of all where that element is among its competing phases.", "r²SCAN can give a metal moments that are too large, or that the real one lacks, and can choose the wrong order."], "structure": {"cell": {"a": 3.948, "b": 12.532, "c": 10.686}, "sites": [["Ca", "4c", 0, 0.2021, 0.25], ["Co", "4a", 0, 0, 0], ["Co", "8f", 0, 0.1839, 0.555], ["Co", "8f", 0, 0.4619, 0.1397], ["Ge", "4c", 0, 0.9034, 0.25], ["Ge", "8f", 0, 0.3654, 0.5505]], "relaxed_in": "r²SCAN", "starting_structure": "a calculated one from the Alexandria database"}, "values": {"filled_shells": {"Co 3d": {"electrons_per_atom": 7.9, "centre_eV": -2.28, "lower_mark_eV": -4.4, "upper_mark_eV": -0.7}, "Ge 4s": {"electrons_per_atom": 1.5, "centre_eV": -9.42, "lower_mark_eV": -10.9, "upper_mark_eV": -5.1}, "Ge 4p": {"electrons_per_atom": 3.3, "centre_eV": -3.69, "lower_mark_eV": -5.8, "upper_mark_eV": -1.2}}, "states_at_the_fermi_level_per_eV_per_atom": 0.48, "mean_states_per_eV_per_atom_in_ranges_from_the_fermi_level": {"−1.5 to 0 eV": 1.06, "−0.3 to 0 eV": 0.55, "0 to 0.3 eV": 0.44, "0 to 1.5 eV": 0.66}, "shares_at_the_fermi_level_percent": {"Co 3d": 68, "Ge 4p": 19, "Ca 3d": 6, "Ge 4s": 2, "the rest": 5}, "states_at_the_fermi_level_per_eV_per_atom_of_its_element": {"Ca 3d": 0.25, "Co 3d": 0.59, "Ge 4s": 0.028, "Ge 4p": 0.28}}, "ground_state": {"method": "r²SCAN", "program": "our DFT code", "energy_above_hull_meV_per_atom": 69, "magnetic_order": "ferromagnetic"}, "notes_on_the_results": {"notes": ["Within 1.5 eV of the Fermi level the density of states, per eV and atom and averaged over about 0.1 eV, is highest (1.71) at the lower end of that range. Within 1.5 eV of the Fermi level it is lowest (0.41) at +0.25 eV."]}, "run_times": {"this_property": ["Our DFT code, r²SCAN single point with density of states, 2 runs (18 atoms, 400 k-points, 1,734-point k-mesh for the density of states, spin-polarised): 2.4 to 7.9 min each on 16 vCPUs.", "Of these, the runs added for the analysis of the shells (methods run: r²SCAN) used 2.1 vCPU-hours.", "Of these, the runs added for the analysis of the Fermi level (methods run: r²SCAN) used 38 vCPU-minutes.", "A calculation may also rest on runs that weren't added for it."]}}